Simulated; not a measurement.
{"formula": "HfRhIrSn", "space_group": "F-43m", "property": "magnetic ground state among collinear orders", "method": {"name": "r²SCAN", "program": "dft", "known_error": "On metals with no moment on V to Ni or in an f shell in our tests, it told rightly whether a magnet has a net moment or is an antiferromagnet in 4 of 7, gave moments to 7 of 18 that have no magnetic order, and made weak magnets' moments several times too large. Its competing phases and elements may have used any of our builds. Put on one zero, their energies agreed within 0.13 meV per atom in nine of ten, but about one magnetic run in fifty ended in another state."}, "notes": ["The moments are spins alone, and a site's is that within a sphere whose radius is about 0.4 of its atom's shortest bond.", "The values with spin–orbit coupling rest on a further run, with no atom moved and the spins started along c. All the others leave it out.", "The magnetic orders were compared without spin–orbit coupling, which is strong on Rh, and can change which is lowest."], "caution": "Some of these results are doubtful; see the notes after them.", "values": {"magnetic_order": "antiferromagnetic", "kind_of_order_is_decided_in_this_method": true, "net_moment_μB_per_formula_unit": 0.0, "site_moments_μB": {"Rh": [0.42, -0.42]}, "with_spin_orbit": {"sizes_of_spin_moments_μB": {"Rh": 0.39}}, "without_it_on_the_same_k_points": {"sizes_of_spin_moments_μB": {"Rh": 0.39}}, "list_of_orders": [{"order": "the ground state's order (spins opposed in half of the Rh–Rh pairs at 4.58 Å)", "energy_meV_per_magnetic_atom": -11.7}, {"order": "no moments", "energy_meV_per_magnetic_atom": 0}]}, "structure": {"cell": {"a": 6.478}, "sites": [["Hf", "4a", 0, 0, 0], ["Rh", "4c", 0.25, 0.25, 0.25], ["Ir", "4d", 0.75, 0.75, 0.75], ["Sn", "4b", 0.5, 0.5, 0.5]], "relaxed_in": "r²SCAN", "starting_structure": "a calculated one from the Alexandria database"}, "ground_state": {"method": "r²SCAN", "program": "dft", "energy_above_hull_meV_per_atom": 120}, "notes_on_the_results": {"notes": ["By their coarse meshes of k-points, the list's energies can be several meV off.", "Spins are opposed in half of the Rh–Rh pairs at 4.58 Å and in all at 6.48 Å. The spins form alternating (111) layers, 3.7 Å apart. DFT often gives a metal weak moments that the real one lacks, so this one's may not be real.", "This is the lowest state found from nine collinear starts. The list's distances and energies, per Rh, are from rougher runs with fewer k-points, on the structure relaxed from parallel spins. With the full k-points, and relaxed only where that promised a gain, this state lies 9.4 meV per Rh below the state without moments. Relaxing this order promised next to no gain, so its structure is the one to which the parallel start relaxed."]}}